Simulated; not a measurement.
{"formula": "Sc3CBi", "space_group": "Cmcm", "property": "plasma frequency and Fermi velocity", "method": {"name": "r²SCAN", "program": "The DFT code and BoltzTraP2 26.3.1", "known_error": "In our tests on 28 metals, its plasma frequencies missed the measured ones by 13% in the median and were mostly too high, most of all in the magnets Fe and FeSn, at 1.7 and 2.6 times the measured."}, "notes": ["BoltzTraP2 interpolated the bands from 197 irreducible k-points. The sums over the Fermi surface are at 300 K, without spin–orbit coupling. The plasma frequency is Drude's, unscreened. All electrons are taken to have one mean free path λ, which isn't calculated. Correlations that make electrons heavier are left out."], "structure": {"cell": {"a": 3.526, "b": 12.318, "c": 9.103}, "sites": [["Sc", "4c", 0, 0.0323, 0.25], ["Sc", "8f", 0, 0.384, 0.039], ["C", "4a", 0, 0, 0], ["Bi", "4c", 0, 0.7476, 0.25]], "relaxed_in": "r²SCAN", "starting_structure": "a calculated one from the Alexandria database"}, "values": {"plasma_frequency_eV": 3.2, "rms_fermi_velocity_1e5_m_per_s": 3.63, "resistivity_times_mean_free_path_1e-16_ohm_m2": 21.4, "lowest_plasma_frequency_eV": 1.18, "highest_plasma_frequency_eV": 4.84, "resistivity_times_mean_free_path_along_best_axis_1e-16_ohm_m2": 10.4, "resistivity_times_mean_free_path_along_worst_axis_1e-16_ohm_m2": 79.5}, "ground_state": {"method": "r²SCAN", "program": "dft", "energy_above_hull_meV_per_atom": 19, "magnetic_order": "none"}, "notes_on_the_results": {"notes": ["The plasma frequency is 4.84 eV along a, 2.46 along b and 1.18 along c, with a root mean square of 3.20. On their own k-mesh, these sums have 0.59 states per eV and atom at the Fermi level.", "The resistivity times λ is 10.4 × 10⁻¹⁶ Ω m² along a, 32.1 along b and 79.5 along c, with a harmonic mean of 21.4.", "The remaining notes are on the crystal's structure and ground state.", "The crystal lies 19 meV per atom above another structure of this formula, one from OQMD in space group Pm-3m."]}, "run_times": {"this_property": ["r²SCAN single point with band energies, 3 runs (10 atoms, 288 k-points): from 11 s (bands at 88 k-points) to 38 s (bands at 320 k-points) on 16 vCPUs (Intel Xeon), summing to 73 s.", "BoltzTraP2, band interpolation and Boltzmann transport, 2 runs (10 atoms, 8 bands): 5 s (88 irreducible k-points) and 5 s (197 irreducible k-points) on 4 vCPUs (AMD EPYC).", "Together these used 20 vCPU-minutes."]}}